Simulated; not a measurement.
{"formula": "Sr2AgSn3", "space_group": "Cm", "property": "orbital make-up of the electronic states", "method": {"name": "r²SCAN, with Löwdin's projections of the states", "program": "our DFT code", "known_error": "In our tests on 61 crystals, our DFT code and VASP agreed within 0.05 eV on a centre and 1 point on a share nine times in ten, but another choice of orbitals often changes a share by 10 to 60% of itself, and typically moves a centre by 0.1 eV, or by 0.3 for an early metal's d and 0.7 for a metal's p."}, "notes": ["Our DFT code projects the states on free atoms' orbitals, made orthogonal by Löwdin's method, and our own script averages over energy, so counts and shares are approximate.", "A shell's centre is the mean energy of the middle 80% of its filled states, over all its element's atoms, and its marks are the means around their 10% and 90% points. Its count includes its share of the bonds, so a formally empty shell has one too.", "Energies are from the Fermi level, and states are counted down to −12 eV, or −17 for Sn 5s and Sn 5p. A shell may have gaps between its marks, so its centre is a mean and needn't be a level. Weight in a distant band can pull a mark far out, and the centre too.", "Densities of states are of both spins, and are converged to about 5%, except beside narrow peaks and in dips. Those at the Fermi level are averaged over about 0.1 eV, so beside a steep edge they take in its tail.", "The rest of the states lies in shells that aren't named, such as most elements' outer s, or in no orbital, as between the atoms. Most metals' empty p shells aren't projected on, so their neighbours' counts and shares take in part of that weight.", "The empty d shell of Sr is projected on for the shares, and not for the counts.", "The d shell of Sr is wide enough to take in part of the neighbours' states, so its weight at the Fermi level can be too high.", "These states are calculated without spin–orbit coupling, which would split Sn 5p."], "values": {"filled_shells": {"Ag 4d": {"electrons_per_atom": 9.8, "centre_eV": -5.11, "lower_mark_eV": -5.5, "upper_mark_eV": -4.6}, "Sn 5s": {"electrons_per_atom": 1.6, "centre_eV": -7.46, "lower_mark_eV": -9.5, "upper_mark_eV": -2.8}, "Sn 5p": {"electrons_per_atom": 3.2, "centre_eV": -2.6, "lower_mark_eV": -6.2, "upper_mark_eV": -0.7}}, "states_at_the_fermi_level_per_eV_per_atom": 0.47, "mean_states_per_eV_per_atom_in_ranges_from_the_fermi_level": {"−1.5 to 0 eV": 0.41, "−0.3 to 0 eV": 0.42, "0 to 0.3 eV": 0.51, "0 to 1.5 eV": 0.53}, "shares_at_the_fermi_level_percent": {"Sn 5p": 48, "Sr 4d": 31, "Sn 5s": 9, "Ag 4d": 2, "the rest": 11}, "states_at_the_fermi_level_per_eV_per_atom_of_its_element": {"Sr 4d": 0.44, "Ag 4d": 0.048, "Sn 5s": 0.088, "Sn 5p": 0.45}}, "structure": {"cell": {"a": 11.699, "b": 5.124, "c": 7.914, "beta": 132.8}, "sites": [["Sr", "2a", 0, 0, 0], ["Sr", "2a", 0.0944, 0, 0.5907], ["Ag", "2a", 0.3791, 0, 0.5582], ["Sn", "2a", 0.384, 0, 0.1888], ["Sn", "2a", 0.6944, 0, 0.9899], ["Sn", "2a", 0.7186, 0, 0.4055]], "relaxed_in": "r²SCAN", "starting_structure": "a calculated one from the Alexandria database"}, "ground_state": {"method": "r²SCAN", "program": "our DFT code", "energy_above_hull_meV_per_atom": 64, "magnetic_order": "none"}, "notes_on_the_results": {"notes": ["Within 1.5 eV of the Fermi level the density of states, per eV and atom and averaged over about 0.1 eV, is highest (0.67) at +1.40 eV. Within 1.5 eV of the Fermi level it is lowest (0.27) at −0.55 eV."]}, "run_times": {"this_property": ["Our DFT code, r²SCAN single point with density of states, 2 runs (6 atoms, 8×8×8 k-mesh, 15×15×15 k-mesh for the density of states): 75 to 88 s each on 16 vCPUs (AMD EPYC).", "Of these, the runs added for the analysis of the shells (methods run: r²SCAN) used 20 vCPU-minutes.", "Of these, the runs added for the analysis of the Fermi level (methods run: r²SCAN) used 23 vCPU-minutes.", "A calculation may also rest on runs that weren't added for it."]}}